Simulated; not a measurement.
{"formula": "Tl2HgSiSe4", "space_group": "I-42m", "property": "lattice thermal conductivity", "of": {"temperature_K": 300}, "method": {"name": "the phonons' Boltzmann equation by relaxation times, with three-phonon and isotope scattering, and wave-like tunnelling between branches, on forces from r²SCAN+rVV10", "program": "The DFT code and phono3py 4.13, with our own scripts for the force constants", "known_error": "In our tests near 300 K, some in PBEsol, crystals that were too anharmonic for this method or had imaginary modes came out at 0.3 to 4 times the measured value."}, "notes": ["The crystal is taken as perfectly ordered, and any mixing of its elements on one kind of site, as in a solid solution, would usually lower the conductivity, and greatly if their masses differ widely.", "Wavevectors q are in the reciprocal axes of the conventional cell.", "The vibrations are calculated without spin–orbit coupling, which can shift them with such heavy atoms.", "The remaining notes are on the crystal's structure and ground state.", "Without spin–orbit coupling, a narrow gap in r²SCAN+rVV10 of a compound of Sb, Te, Hg or Tl can be too wide as well as too narrow.", "With spin–orbit coupling a gap in r²SCAN+rVV10 is usually too narrow, so it needn't be nearer the real one than the gap without."], "caution": "Some of these results are doubtful; see the notes after them.", "structure": {"cell": {"a": 7.969, "c": 6.744}, "sites": [["Tl", "4c", 0, 0.5, 0], ["Hg", "2a", 0, 0, 0], ["Si", "2b", 0, 0, 0.5], ["Se", "8i", 0.1627, 0.1627, 0.294]], "relaxed_in": "r²SCAN+rVV10", "starting_structure": "a calculated one from the Materials Project"}, "values": {"conductivity_W_per_m_K": null}, "ground_state": {"method": "r²SCAN+rVV10", "program": "dft", "energy_above_hull_meV_per_atom": 0, "magnetic_order": "none"}, "notes_on_the_results": {"notes": ["The conductivity isn't settled, since the fitted force constants give imaginary phonons, among them one of 3i cm⁻¹ at the zone-boundary point q = (0, 0, 1) (in the Brillouin zone of I-42m), moving the atoms mostly perpendicular to c, with 53% of its kinetic energy on Tl and 43% on Hg, which may be the fit's error or a real instability.", "With the imaginary modes simply left out, phono3py gives 0.31 W/(m K) at 300 K, as a mean over directions, with principal values from 0.25 to 0.44. That is by relaxation times and tunnelling, and without four-phonon scattering. It may be far off, and counts as no value. In our test in DFT, five real crystals with modes of up to 110i cm⁻¹ came out at 0.3 to 1.9 times their measured conductivities.", "Its harmonic spectrum, by frozen waves, leaves it unsettled whether any mode is imaginary. The lowest came out at 5i cm⁻¹ at the zone-boundary point q = (0, 0, 1)."]}, "run_times": {"this_property": ["Drawing of randomly displaced supercells: 1 s on 4 vCPUs (AMD EPYC).", "r²SCAN+rVV10 single point, 106 runs: from 7 s (32 atoms, 2×2×2 k-mesh) to 28 s (40 atoms, 16 k-points) on 16 vCPUs, summing to 22 min.", "r²SCAN+rVV10 single point, 38 runs: from 17 s (24 atoms, 9 k-points) to 30 s (24 atoms, 12 k-points) on 4 vCPUs (AMD EPYC), summing to 15 min.", "r²SCAN DFPT permittivity and Born charges with their ground state (8 atoms, 5×5×5 k-mesh, further k-points of its own for the field's response): 22 s on 16 vCPUs (AMD EPYC).", "phono3py, harmonic phonons, after a fit of force constants to given forces (8 atoms, 1,458 q-points): 20 s on 16 vCPUs (AMD EPYC).", "phono3py, phonon Boltzmann transport by relaxation times with three-phonon scattering, after a fit of force constants to given forces (8 atoms, 1,458 q-points): 2.1 min on 16 vCPUs (AMD EPYC).", "Together these used 7.6 vCPU-hours."]}}